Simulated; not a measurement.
{"formula": "MnNiIr2", "space_group": "I4/mmm", "property": "Mössbauer parameters", "of": {"nucleus": "193Ir"}, "method": {"name": "r²SCAN", "program": "dft", "known_error": "These runs use the DFT code's usual PAW data, as the ground state did."}, "notes": ["The hyperfine field rests on the calculated magnetic order, leaves out its orbital and dipolar parts, which can be as large, and isn't given as a value. It has hardly been tested at this nucleus, and may be several times off.", "Spin–orbit coupling is left out, which can move the gradients at and beside Ir. In our tests it moved some heavy elements' by next to nothing, and Bi's in Bi₂Se₃ by over half.", "The gradients are those of the magnetic state, whose order, uneven filling of the orbitals or slight distortion can give a site a gradient or an asymmetry that the structure's symmetry forbids.", "The remaining notes are on the crystal's structure and ground state.", "r²SCAN can give a metal moments that are too large, or that the real one lacks, and can choose the wrong order."], "values": {"sites": {"Ir": {"isomer_shift_mm_per_s": 0.76, "quadrupole_splitting_mm_per_s": 1.25, "Vzz_1e21_V_per_m2": 8.13, "asymmetry": 0, "Vzz_axis": "along c", "contact_hyperfine_field_T": null}}}, "structure": {"cell": {"a": 3.795, "c": 7.251}, "sites": [["Mn", "2a", 0, 0, 0], ["Ni", "2b", 0, 0, 0.5], ["Ir", "4d", 0, 0.5, 0.25]], "relaxed_in": "r²SCAN", "starting_structure": "a calculated one from the Alexandria database"}, "ground_state": {"method": "r²SCAN", "program": "dft", "energy_above_hull_meV_per_atom": 51, "magnetic_order": "antiferromagnetic"}, "notes_on_the_results": {"notes": ["The parameters are for atoms at rest. Velocities are for the γ ray of 73 keV. The splitting has the sign of eQVzz, for the ground level's tabulated quadrupole moment Q of +751 mb (Stone, IAEA, INDC(NDS)-0833, 2021).", "At Ir the calculation gives a contact hyperfine field of zero.", "By Löwdin's projections in the DFT code, Ir's d orbitals hold 8.04 electrons, and dxy + dx²−y² − (dxz + dyz)/2 − dz² is −0.12, with z along the axis of Vzz. These counts move charge from anions to cations, so they compare only between sites with like neighbours, and to about 0.03 electron. A positive imbalance makes Vzz more positive, but uneven p orbitals, which aren't counted, often outweigh it.", "The isomer shift is against Ir metal, from the density at the nucleus by a straight line that is fitted to the measured shifts of 7 sites. So few sites make the known error itself unsure, and five of them are complex ions, which we calculated in salts of our own choice."]}, "run_times": {"this_property": ["r²SCAN single point with electric field gradients (8 atoms, 3,600 k-points, spin-polarised): 32 s on 16 vCPUs (AMD EPYC).", "r²SCAN single point with electric field gradients on a coarser k-mesh as a check (8 atoms, 1,728 k-points, spin-polarised): 85 s on 4 vCPUs (Intel Xeon).", "r²SCAN single point (8 atoms, 810 k-points, spin-polarised): 40 s on 4 vCPUs (Intel Xeon).", "Together these used 17 vCPU-minutes."]}}